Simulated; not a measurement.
{"formula": "Li6O(PO4)Br", "space_group": "F-43m", "property": "Seebeck coefficient against doping and temperature", "of": {"carriers": "holes"}, "method": {"name": "Boltzmann equation at a constant relaxation time, on HSE06's bands with spin–orbit coupling, as our own script fitted them to its levels and r²SCAN's", "program": "The DFT code and BoltzTraP2 26.3.1", "known_error": "In our only tests with gaps over 1 eV in r²SCAN, on three oxides and TiCoSb, whose gaps reach 2.2 eV, it fell short of all 14 measured coefficients, typically by a third."}, "notes": ["BoltzTraP2 interpolated the bands from 37 k-points that symmetry leaves distinct, and misses further points near the edges by about 1 meV.", "Each mass is that of one parabolic band with as many holes and the same conductivity or Seebeck coefficient.", "While one sign of carrier conducts, the coefficient depends on how the relaxation time changes with energy, and not on its length. The second set of values has scattering in proportion to the density of states, which in doped crystals missed measurements by more, nearly always falling short, and sometimes had the wrong sign.", "Doping only moves the Fermi level in the static crystal's bands, which is crude at 10²¹ per cm³. Phonon drag and polarons are left out, and whether the crystal can be so doped or so heated isn't calculated.", "The remaining notes are on the crystal's structure and ground state.", "The gap in r²SCAN is typically 20 to 30% too narrow, by our tests."], "caution": "Some of these results are doubtful; see the notes after them.", "structure": {"cell": {"a": 8.271}, "sites": [["Li", "24f", 0.2329, 0, 0], ["P", "4c", 0.25, 0.25, 0.25], ["O", "4a", 0, 0, 0], ["O", "16e", 0.3579, 0.3579, 0.3579], ["Br", "4d", 0.75, 0.75, 0.75]], "relaxed_in": "r²SCAN", "starting_structure": "a calculated one from the Materials Project"}, "values": {"net_doping_per_cm3": [1e+18, 1e+19, 1e+20, 1e+21], "seebeck_coefficient_microvolt_per_K": {"300 K": [852, 654, 456, 258], "600 K": [894, 696, 498, 298], "900 K": [922, 724, 526, 327]}, "seebeck_coefficient_with_scattering_by_density_of_states_microvolt_per_K": {"300 K": [825, 628, 431, 244], "600 K": [976, 778, 580, 386], "900 K": [1012, 815, 616, 418]}, "conductivity_over_relaxation_time_1e18_per_ohm_m_s": {"300 K": [0.00097, 0.0097, 0.096, 0.91], "600 K": [0.0006, 0.006, 0.06, 0.59], "900 K": [0.00049, 0.0049, 0.049, 0.48]}, "fermi_level_below_the_valence_band_top_eV": {"300 K": [-0.21, -0.15, -0.09, -0.03], "600 K": [-0.46, -0.34, -0.22, -0.1], "900 K": [-0.72, -0.54, -0.37, -0.18]}, "conductivity_mass_in_electron_masses": {"300 K": [29, 29, 29, 31], "600 K": [47, 47, 47, 48], "900 K": [58, 58, 58, 59]}, "seebeck_mass_in_electron_masses": {"300 K": [16, 16, 16, 16], "600 K": [11, 11, 11, 11], "900 K": [9.2, 9.3, 9.2, 9.1]}, "highest_power_factor_over_relaxation_time_1e10_W_per_m_K2_s": {"300 K": 6.0, "600 K": 5.2, "900 K": 5.1}, "doping_at_that_power_factor_per_cm3": {"300 K": 1e+21, "600 K": 1e+21, "900 K": 1e+21}, "seebeck_coefficient_at_that_power_factor_microvolt_per_K": {"300 K": 258, "600 K": 298, "900 K": 327}, "gap_of_these_bands_eV": 7.01}, "ground_state": {"method": "r²SCAN", "program": "dft", "energy_above_hull_meV_per_atom": 0, "magnetic_order": "none"}, "notes_on_the_results": {"notes": ["The holes are so heavy that they may hop rather than move in bands, which the calculation assumes.", "The bands are r²SCAN's, corrected by a fit to HSE06's own levels at 42 k-points. Near the edges the fit misses a point that is left out of it by about 2 meV, on average.", "The bands have a gap of 7.01 eV, against a gap of 6.11 eV in r²SCAN with spin–orbit coupling.", "Within 0.3 eV of their top, the valence bands have maxima at Γ (one valley, shared by 2 bands), at W (one valley, in one spin–orbit branch, 0.02 eV lower), at W (6 valleys, in one spin–orbit branch, 0.05 eV lower), at Γ (one valley, 0.16 eV lower) and further off at other points. Valleys with a barrier of under 15 meV between them count as one. Where the coupling parts the spins, a valley that is named for a point may lie beside it.", "The highest power factor is sought among the dopings of 10¹⁷ to 10²¹ per cm³ that give the coefficient the carriers' own sign, and leave the Fermi level within 0.5 eV of the gap. At 300, 600 and 900 K it is still rising at one of those limits."]}, "run_times": {"this_property": ["r²SCAN+SOC single point with band energies, 2 runs (13 atoms, 4×4×4 k-mesh): 6 s (bands at 20 k-points) and 10 s (bands at 34 k-points) on 16 vCPUs (AMD EPYC).", "r²SCAN+SOC single point with band energies, 3 runs (13 atoms, 4×4×4 k-mesh): from 10 s (bands at 8 k-points) to 17 s (bands at 4 k-points) on 4 vCPUs, summing to 40 s.", "Gaussian-process model of a hybrid's correction to the bands, 3 runs: 1 to 2 s each on 4 vCPUs (Intel Xeon), summing to 5 s.", "HSE06+SOC single point with band energies, 2 runs (13 atoms, 4×4×4 k-mesh, light settings): 65 s (bands at 15 k-points) and 89 s (bands at 19 k-points) on 16 vCPUs (AMD EPYC).", "BoltzTraP2, band interpolation and Boltzmann transport (13 atoms, 16 bands, 37 irreducible k-points): 11 s on 4 vCPUs (Intel Xeon).", "BoltzTraP2, band interpolation and search for valleys (13 atoms, 16 bands, 37 irreducible k-points): 3 s on 4 vCPUs (Intel Xeon).", "Together these used 49 vCPU-minutes."]}}